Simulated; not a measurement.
{"formula": "YAuSnTe3", "space_group": "P2_1/m", "property": "orbital make-up of the electronic states", "method": {"name": "r²SCAN+rVV10, with Löwdin's projections of the states", "program": "our DFT code", "known_error": "In our tests on 61 crystals, our DFT code and VASP agreed within 0.05 eV on a centre and 1 point on a share nine times in ten, but another choice of orbitals often changes a share by 10 to 60% of itself, and typically moves a centre by 0.1 eV, or by 0.3 for an early metal's d and 0.7 for a metal's p."}, "notes": ["Our DFT code projects the states on free atoms' orbitals, made orthogonal by Löwdin's method, and our own script averages over energy, so counts and shares are approximate.", "A shell's centre is the mean energy of the middle 80% of its filled states, over all its element's atoms, and its marks are the means around their 10% and 90% points. Its count includes its share of the bonds, so a formally empty shell has one too.", "Energies are from the valence-band top, and states are counted down to −12 eV, or −17 for Y 4d, Sn 5s, Sn 5p, Te 5s and Te 5p. A shell may have gaps between its marks, so its centre is a mean and needn't be a level. Weight in a distant band can pull a mark far out, and the centre too.", "The shares of the highest filled and the lowest empty state are means over any states that are degenerate with them. Those within 0.3 eV can differ, since a flatter band nearby can outweigh that state.", "The rest of the states lies in shells that aren't named, such as most elements' outer s, or in no orbital, as between the atoms. Most metals' empty p shells aren't projected on, so their neighbours' counts and shares take in part of that weight.", "The d shell of Y is wide enough to take in part of the neighbours' states, so its weight in the filled states can be too high.", "These states are calculated without spin–orbit coupling, which would split Au 5d, Sn 5p and Te 5p.", "The remaining notes are on the crystal's structure and ground state.", "Without spin–orbit coupling, a narrow gap in r²SCAN+rVV10 of a compound of Sb, Te, Hg or Tl can be too wide as well as too narrow."], "structure": {"cell": {"a": 8.241, "b": 4.299, "c": 10.597, "beta": 107.06}, "sites": [["Y", "2e", 0.2138, 0.25, 0.178], ["Au", "2e", 0.6172, 0.25, 0.5998], ["Sn", "2e", 0.8076, 0.25, 0.2974], ["Te", "2e", 0.0759, 0.25, 0.8714], ["Te", "2e", 0.2034, 0.25, 0.4684], ["Te", "2e", 0.5314, 0.25, 0.8285]], "relaxed_in": "r²SCAN+rVV10", "starting_structure": "a calculated one from the Open Quantum Materials Database"}, "values": {"filled_shells": {"Y 4d": {"electrons_per_atom": 2.0, "centre_eV": null, "lower_mark_eV": null, "upper_mark_eV": -1.0}, "Au 5d": {"electrons_per_atom": 9.7, "centre_eV": -4.26, "lower_mark_eV": -5.1, "upper_mark_eV": -2.3}, "Sn 5s": {"electrons_per_atom": 1.9, "centre_eV": -6.16, "lower_mark_eV": -8.7, "upper_mark_eV": -1.2}, "Sn 5p": {"electrons_per_atom": 1.8, "centre_eV": null, "lower_mark_eV": null, "upper_mark_eV": -1.5}, "Te 5s": {"electrons_per_atom": 1.8, "centre_eV": -11.24, "lower_mark_eV": -11.9, "upper_mark_eV": -7.9}, "Te 5p": {"electrons_per_atom": 4.5, "centre_eV": -2.6, "lower_mark_eV": -5.3, "upper_mark_eV": -0.9}}, "shares_within_0.3_eV_of_the_valence_band_top_percent": {"Te 5p": 66, "Au 5d": 12, "Sn 5s": 8, "Y 4d": 7, "Sn 5p": 4, "Te 5s": 1, "the rest": 3}, "shares_within_0.3_eV_of_the_conduction_band_bottom_percent": {"Y 4d": 26, "Sn 5p": 22, "Te 5p": 15, "Te 5s": 7, "Au 5d": 1, "the rest": 29}, "shares_of_the_highest_filled_state_percent": {"Te 5p": 72, "Au 5d": 10, "Sn 5s": 9, "Y 4d": 5, "Sn 5p": 1, "the rest": 2}, "shares_of_the_lowest_empty_state_percent": {"Sn 5p": 20, "Te 5p": 18, "Y 4d": 15, "Te 5s": 9, "Au 5d": 1, "Sn 5s": 1, "the rest": 37}}, "ground_state": {"method": "r²SCAN+rVV10", "program": "our DFT code", "energy_above_hull_meV_per_atom": 74, "magnetic_order": "none"}, "notes_on_the_results": {"notes": ["Part of Y 4d lies far down, among the s bands, which pull its lower mark down to −9.4 eV, and can pull its centre too, which comes out at −3.03 eV, so neither is given as a value.", "Part of Sn 5p lies far down, among the s bands, which pull its lower mark down to −10.4 eV, and can pull its centre too, which comes out at −3.87 eV, so neither is given as a value."]}, "run_times": {"this_property": ["Our DFT code, r²SCAN+rVV10 single point with density of states (12 atoms, 84 k-points, 546-point k-mesh for the density of states): 28 s on 16 vCPUs (AMD EPYC)."]}}